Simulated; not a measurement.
{"formula": "CsHBrCl", "space_group": "Ima2", "property": "band gap under pressure", "method": {"name": "r²SCAN+rVV10, from cells of slightly less and more volume with the shape and atoms relaxed, at 0 K", "program": "dft", "known_error": "In our tests of r²SCAN on nine mostly stiff crystals without moments, the gap's dE/d ln V was on average 1.0 eV from the measured one and its dE/dP 7 meV per GPa, though a soft crystal's error per GPa can be many times that."}, "notes": ["The remaining notes are on the crystal's structure and ground state.", "The gap of a halide in r²SCAN+rVV10 is typically 25 to 35% too narrow, by our tests."], "values": {"gap_slope_with_pressure_meV_per_GPa": 199, "gap_slope_with_log_volume_eV": -2.68, "least_direct_gap_slope_with_log_volume_eV": -2.68, "hydrostatic_bulk_modulus_GPa": 13.5}, "structure": {"cell": {"a": 8.937, "b": 7.47, "c": 7.516}, "sites": [["Cs", "4a", 0, 0, 0], ["H", "4b", 0.25, 0.0257, 0.4707], ["Br", "4b", 0.25, 0.646, 0.1475], ["Cl", "4b", 0.25, 0.1638, 0.3364]], "relaxed_in": "r²SCAN+rVV10", "starting_structure": "a calculated one, made by putting other elements into a structure from the Materials Project or the Crystallography Open Database and relaxing it with the learned potential PET-OMat"}, "ground_state": {"method": "r²SCAN+rVV10", "program": "dft", "energy_above_hull_meV_per_atom": 3, "band_gap_eV": 5.2, "magnetic_order": "none"}, "notes_on_the_results": {"notes": ["With 2% less and more volume (steps of 0.02 in ln V), and the shape and atoms relaxed, the pressure changes by +0.28 and −0.25 GPa, which is a bulk modulus of 13.5 GPa. Each 1% of volume changes a by 0.50%, b by 0.20% and c by 0.30%.", "The r²SCAN+rVV10 gap changes by +53 meV when squeezed and by −54 meV when stretched, so dE/d ln V is −2.68 eV and dE/dP is 199.0 meV per GPa.", "The gap stays direct, so the least direct gap has nearly the same slope."]}, "run_times": {"this_property": ["r²SCAN+rVV10 relaxation in a fixed cell, 6 runs (8 atoms, 192 k-points): from 6 s (1 step) to 22 s (5 steps) on 16 vCPUs, summing to 80 s.", "r²SCAN+rVV10 single point with band energies, 3 runs (8 atoms, 45 k-points, bands at 37 k-points): 14 to 15 s each on 4 vCPUs (Intel Xeon), summing to 43 s.", "Together these used 24 vCPU-minutes."]}}